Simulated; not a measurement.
{"material": "Cmcm FeAl₆(001) on I4/mcm Nb₅Si₃(110)", "family": "joints between two conductors", "design": {"substrate": "Nb5Si3", "film": "FeAl6", "fit": 1}, "method": "One abrupt interface between two stoichiometric slabs in vacuum, at 0 K, with the film strained to the substrate. Indices are on the axes of each space group's standard setting. Each crystal was relaxed beforehand in r²SCAN+rVV10 in VASP. The learned potential PET-MAD ranked its faces and endings, and with D3 chose the arrangement, and but for magnetic metals and some other magnets set the film's thinning and inner displacements and each slab's far face, which DFT holds as they are. r²SCAN+rVV10 in our DFT code (PAW, 480 eV, dipole correction) relaxed up to 6 Å on each side of the interface, and the same atoms of each slab alone, for up to three pairs of endings. The values are those of the pair with the highest work of separation less the cost of its two cuts, which is the potential's less what the bare slabs gain in DFT.", "check_against_measurements": {"summary": "The works were compared with published values for 30 pairs. The 6 pairs of solid elements, whose values rest on estimated surface energies, were 0.27 J/m² off (root mean square), but the 24 of a metal on a carbide, nitride or boride, mostly measured as liquid drops and then raised by 28% (the median by which the solid metals' calculated surface energies exceed their liquids' measured surface tensions), were 1.3 J/m² too high on average, and their differences hardly beat predicting none (1.15 against 1.26 J/m²). The work functions of 41 faces, nearly all of elements, were 0.31 eV off, and 0.11 eV too low on average. Works between other compounds, and the distance, are unchecked. About a fifth of the library was added after this comparison: most of its magnets, ordered alloys and semimetals, every crystal of over 24 atoms, and those with Pr, Nd or a noble gas.", "properties": {"work of separation": {"bar": "missed, with an error in a change of 1.18 J/m², against a bar of 0.45 and 1.44 for predicting no change", "least_change_taken_as_resolved": "1.45 J/m²"}, "contact potential": {"bar": "missed, with an error in a change of 0.41 eV, against a bar of 0.30 and 0.82 for predicting no change", "least_change_taken_as_resolved": "0.45 eV"}}}, "warnings": ["Nothing tests whether the two crystals would react, or whether this interface could be grown. Other faces, endings or oxygen contents can give very different values."], "caution": "Some of these results are doubtful; see the notes after them.", "substrate": {"formula": "Nb5Si3", "space_group": "I4/mcm", "lattice_lengths_A": [10.031, 10.031, 5.051], "face": "(110)", "cells_in_the_ending": 1, "outer_planes_before_relaxing": "Nb₂, Nb₂Si at 1.0 Å, Si₂ at 2.1 Å", "bare_work_function_eV": 4.06}, "film": {"formula": "FeAl6", "space_group": "Cmcm", "lattice_lengths_A": [7.368, 6.39, 8.665], "face": "(001)", "cells_in_the_ending": 1, "outer_planes_before_relaxing": "Al, FeAl₂ at 1.3 Å, Al at 2.6 Å", "note": "The lattice lengths are the unstrained crystal's, and the bare levels the strained film's.", "bare_work_function_eV": 4.45}, "fit": "3 cells of FeAl₆(001) on 2 of Nb₅Si₃(110), with [100] along [1-1-1], in 71.7 Å² and 127 atoms; the film is strained by +3.2% and −1.7% in the plane and −0.1% along its normal", "values": {"work_of_separation_J_per_m2": 3.91, "shortest_distance_across_A": 2.43, "contact_potential_eV": 0.39}, "standard_errors": {"work_of_separation_J_per_m2": 0.01, "contact_potential_eV": 0.11}, "definitions": {"work_of_separation_J_per_m2": "The energy to part the interface into two relaxed slabs, with the film still strained.", "shortest_distance_across_A": "The shortest distance between an atom of the substrate and one of the film.", "contact_potential_eV": "The film's work function less the substrate's, on the bare faces that join.", "standard_errors": "Rough allowances for tied endings, a field in a slab, charge in r²SCAN's bands or a semimetal's gap on the k-mesh. They aren't statistical, and leave out the method's own error."}, "search": ["the learned potential PET-MAD, with D3's dispersion, relaxed 72 placings of 9 pairs of endings, and has a work of separation of 4.26 J/m² for this one", "Nb₅Si₃ ends, before relaxing and in one cell of its face, in Nb₂, Nb₂Si at 1.0 Å, Si₂ at 2.1 Å", "FeAl₆ ends, before relaxing and in one cell of its face, in Al, FeAl₂ at 1.3 Å, Al at 2.6 Å"], "other_endings": ["in the same DFT with FeAl₆ ending in Al, Al₂ at 0.9 Å, Al at 1.7 Å, which ranks 0.08 J/m² behind: contact potential +0.17 eV and work of separation 3.92 J/m² (its joined cell's furthest atom, of Al, moved 2.57 Å; less sure, for a rearranged joined cell and a rearranged bare slab)", "in the same DFT with FeAl₆ ending in Al₂, Al at 0.9 Å, FeAl₂ at 2.2 Å, which ranks 0.18 J/m² behind: contact potential +0.59 eV and work of separation 3.73 J/m² (its joined cell's furthest atom, of Al, moved 1.74 Å; less sure, for a rearranged joined cell)", "another pair of endings ties with the first, in this ranking or in the potential's alone, so its values could have come first"], "bonding": "shortest distance across 2.43 Å (Al–Si, the film's atom first); contacts within 1.17 times their covalent radii and 0.7 Å of both atoms' shortest: Al–Si 4.2 per nm² at 2.43–2.52 Å, Fe–Nb 5.6 per nm² at 2.52–3.01 Å, Al–Nb 37.7 per nm² at 2.73–3.31 Å", "structure": {"cell_A": [[-2.526, 7.093, 0.0], [-10.103, 0.0, 0.0], [0.0, 0.0, 40.32]], "symbols": "Nb Nb Si Si Nb Nb Si Nb Nb Si Si Nb Nb Si Nb Nb Nb Nb Si Si Nb Nb Si Nb Nb Si Si Nb Nb Si Nb Nb Nb Nb Si Si Nb Nb Si Nb Nb Si Si Nb Nb Si Nb Nb Nb Nb Si Si Nb Nb Si Nb Nb Si Si Nb Nb Si Nb Nb Al Al Al Fe Al Al Al Al Al Al Fe Al Al Al Al Al Al Fe Al Al Al Al Al Al Fe Al Al Al Al Al Al Fe Al Al Al Al Al Al Fe Al Al Al Al Al Al Fe Al Al Al Al Al Al Fe Al Al Al Al Al Al Fe Al Al Al", "substrate_atoms": 64, "positions_from_the_learned_potential_A": [[-3.77, 3.55, 7.34], [-1.28, 3.55, 7.34], [-10.1, 5.83, 7.3], [-10.1, 1.26, 7.3], [-2.53, 6.07, 8.57], [-2.53, 1.03, 8.57], [-2.53, 3.55, 9.6], [-10.1, 2.13, 9.8], [-10.11, 4.97, 9.8], [-3.79, 7.09, 10.71], [-6.32, 7.09, 10.71], [-2.53, 5.02, 11.77], [-2.52, 2.08, 11.77], [-10.1, 3.55, 11.96], [-10.1, 1.01, 12.84], [-10.1, 6.08, 12.84], [-11.37, 3.55, 14.29], [-3.79, 3.55, 14.29], [-2.53, 5.88, 14.29], [-2.53, 1.21, 14.29], [-10.11, 6.09, 15.73], [-10.11, 1.0, 15.74], [-10.09, 3.53, 16.58], [-2.52, 2.08, 16.83], [-2.52, 4.99, 16.82], [-3.76, 0.0, 17.9], [-3.79, 7.08, 17.86], [-10.13, 5.0, 18.72], [-10.15, 2.1, 18.8], [-2.68, 3.5, 19.05], [-2.45, 0.94, 20.1], [-2.52, 6.05, 19.96], [-8.82, 3.55, 7.34], [-6.33, 3.55, 7.34], [-5.05, 5.83, 7.3], [-5.05, 1.26, 7.3], [-7.58, 6.07, 8.57], [-7.58, 1.03, 8.57], [-7.58, 3.55, 9.6], [-5.05, 2.13, 9.8], [-5.05, 4.97, 9.8], [-8.84, 7.09, 10.71], [-11.37, 7.09, 10.71], [-7.58, 5.02, 11.77], [-7.58, 2.08, 11.77], [-5.05, 3.55, 11.96], [-5.05, 1.01, 12.84], [-5.05, 6.08, 12.84], [-6.31, 3.55, 14.29], [-8.84, 3.55, 14.29], [-7.58, 5.88, 14.29], [-7.58, 1.21, 14.29], [-5.04, 6.08, 15.75], [-5.04, 1.0, 15.76], [-5.06, 3.52, 16.64], [-7.57, 2.09, 16.77], [-7.57, 5.06, 16.77], [-8.85, 0.01, 17.83], [-6.32, 0.02, 17.86], [-5.04, 4.98, 18.83], [-5.0, 2.08, 18.93], [-7.45, 3.62, 18.82], [-7.65, 1.19, 19.85], [-7.57, 6.16, 20.0], [-3.05, 5.9, 32.96], [-1.74, 3.63, 33.02], [-1.89, 1.04, 32.38], [-3.8, 0.26, 30.83], [-10.43, 3.12, 30.72], [-9.49, 0.53, 31.01], [-1.91, 1.02, 29.68], [-1.98, 3.7, 28.71], [-2.74, 6.19, 28.7], [-10.38, 1.75, 27.86], [-8.52, 2.48, 26.55], [-4.44, 6.68, 26.55], [-2.81, 2.18, 26.55], [-10.5, 1.68, 25.21], [-3.03, 6.21, 24.35], [-2.01, 3.67, 24.29], [-1.9, 1.23, 22.99], [-3.9, 0.37, 22.21], [-8.88, 3.66, 20.77], [-9.62, 0.97, 21.85], [-1.25, 3.44, 21.11], [-4.73, 1.17, 32.96], [-5.95, 6.0, 33.02], [-6.1, 3.41, 32.38], [-8.01, 2.62, 30.83], [-4.54, 5.49, 30.72], [-3.6, 2.9, 31.01], [-6.12, 3.38, 29.68], [-6.19, 6.07, 28.71], [-4.43, 1.46, 28.7], [-4.49, 4.11, 27.86], [-2.63, 4.85, 26.55], [-6.12, 1.95, 26.55], [-7.02, 4.54, 26.55], [-4.46, 4.11, 25.31], [-4.36, 1.53, 24.33], [-5.9, 6.21, 24.33], [-6.14, 3.44, 23.66], [-7.9, 2.6, 22.53], [-4.73, 5.74, 21.71], [-3.74, 3.05, 21.71], [-6.27, 3.54, 20.98], [-8.94, 3.53, 32.96], [-7.63, 1.27, 33.02], [-10.31, 5.77, 32.38], [-2.12, 4.99, 30.83], [-6.22, 0.76, 30.72], [-7.81, 5.26, 31.01], [-10.33, 5.75, 29.68], [-7.87, 1.34, 28.71], [-8.64, 3.83, 28.7], [-8.7, 6.48, 27.86], [-4.31, 0.12, 26.55], [-10.33, 4.32, 26.55], [-11.23, 6.9, 26.55], [-8.54, 6.46, 25.12], [-8.87, 3.69, 24.41], [-7.86, 1.28, 24.44], [-10.58, 5.71, 23.83], [-2.31, 5.19, 22.33], [-6.16, 0.97, 22.15], [-7.81, 5.33, 22.6], [-10.25, 5.96, 21.29]], "relaxed_positions_A": [[-3.77, 3.55, 7.34], [-1.28, 3.55, 7.34], [-10.1, 5.83, 7.3], [-10.1, 1.26, 7.3], [-2.53, 6.07, 8.57], [-2.53, 1.03, 8.57], [-2.53, 3.55, 9.6], [-10.1, 2.13, 9.8], [-10.11, 4.97, 9.8], [-3.79, 7.09, 10.71], [-6.32, 7.09, 10.71], [-2.53, 5.02, 11.77], [-2.52, 2.08, 11.77], [-10.1, 3.55, 11.96], [-10.1, 1.01, 12.84], [-10.1, 6.08, 12.84], [-11.37, 3.55, 14.29], [-3.79, 3.55, 14.29], [-2.53, 5.88, 14.29], [-2.53, 1.21, 14.29], [-10.11, 6.09, 15.74], [-10.12, 0.99, 15.76], [-10.09, 3.53, 16.62], [-2.53, 2.08, 16.85], [-2.52, 5.0, 16.84], [-3.78, 0.01, 17.94], [-3.81, 7.07, 17.91], [-10.14, 5.0, 18.75], [-10.18, 2.1, 18.83], [-2.66, 3.5, 19.08], [-2.47, 0.97, 20.16], [-2.51, 6.05, 19.99], [-8.82, 3.55, 7.34], [-6.33, 3.55, 7.34], [-5.05, 5.83, 7.3], [-5.05, 1.26, 7.3], [-7.58, 6.07, 8.57], [-7.58, 1.03, 8.57], [-7.58, 3.55, 9.6], [-5.05, 2.13, 9.8], [-5.05, 4.97, 9.8], [-8.84, 7.09, 10.71], [-11.37, 7.09, 10.71], [-7.58, 5.02, 11.77], [-7.58, 2.08, 11.77], [-5.05, 3.55, 11.96], [-5.05, 1.01, 12.84], [-5.05, 6.08, 12.84], [-6.31, 3.55, 14.29], [-8.84, 3.55, 14.29], [-7.58, 5.88, 14.29], [-7.58, 1.21, 14.29], [-5.05, 6.1, 15.78], [-5.05, 1.0, 15.78], [-5.06, 3.54, 16.65], [-7.58, 2.08, 16.79], [-7.57, 5.06, 16.79], [-8.86, 0.02, 17.86], [-6.32, 0.03, 17.89], [-5.04, 4.97, 18.85], [-5.03, 2.11, 18.89], [-7.49, 3.63, 18.84], [-7.64, 1.18, 19.89], [-7.62, 6.17, 20.05], [-3.01, 5.88, 33.02], [-1.7, 3.61, 33.08], [-1.86, 1.02, 32.44], [-3.77, 0.24, 30.88], [-10.39, 3.11, 30.78], [-9.46, 0.52, 31.07], [-1.88, 1.0, 29.73], [-1.94, 3.68, 28.77], [-2.71, 6.17, 28.76], [-10.35, 1.73, 27.91], [-8.49, 2.47, 26.61], [-4.4, 6.67, 26.61], [-2.78, 2.16, 26.61], [-10.45, 1.66, 25.25], [-2.97, 6.21, 24.4], [-1.96, 3.65, 24.33], [-1.88, 1.21, 23.05], [-3.88, 0.29, 22.28], [-8.89, 3.65, 20.83], [-9.6, 0.98, 21.89], [-1.26, 3.4, 21.17], [-4.7, 1.15, 33.02], [-5.91, 5.98, 33.08], [-6.06, 3.39, 32.44], [-7.98, 2.61, 30.88], [-4.5, 5.47, 30.78], [-3.56, 2.88, 31.07], [-6.09, 3.37, 29.73], [-6.15, 6.05, 28.77], [-4.39, 1.45, 28.76], [-4.45, 4.09, 27.91], [-2.59, 4.83, 26.61], [-6.09, 1.94, 26.61], [-6.99, 4.52, 26.61], [-4.43, 4.09, 25.33], [-4.35, 1.48, 24.38], [-5.89, 6.17, 24.39], [-6.11, 3.41, 23.68], [-7.87, 2.58, 22.54], [-4.66, 5.73, 21.78], [-3.75, 3.08, 21.83], [-6.27, 3.54, 21.01], [-8.91, 3.51, 33.02], [-7.6, 1.25, 33.08], [-10.27, 5.75, 32.44], [-2.08, 4.97, 30.88], [-6.18, 0.74, 30.78], [-7.77, 5.25, 31.07], [-10.3, 5.73, 29.73], [-7.84, 1.32, 28.77], [-8.6, 3.81, 28.76], [-8.66, 6.46, 27.91], [-4.28, 0.1, 26.61], [-10.3, 4.3, 26.61], [-11.2, 6.89, 26.61], [-8.54, 6.43, 25.22], [-8.82, 3.67, 24.46], [-7.82, 1.27, 24.47], [-10.54, 5.7, 23.87], [-2.27, 5.2, 22.35], [-6.12, 0.96, 22.17], [-7.83, 5.31, 22.65], [-10.24, 5.95, 21.33]], "largest_force_eV_per_A": 0.04}, "notes_on_the_results": {"warnings": ["The joined cell has rearranged, moving an atom of Al in FeAl₆ by 2.5 Å, and another search could end elsewhere."]}, "run_times": ["structure search with the learned potential PET-MAD and D3 (127 atoms): 318 s on 16 vCPUs (Intel Xeon).", "r²SCAN+rVV10 relaxation of a slab in our DFT code, 7 runs (63 to 127 atoms): 34 to 149 s each on 16 vCPUs (AMD EPYC, Intel Xeon).", "r²SCAN+rVV10 single point of a slab in our DFT code, 7 runs (63 to 127 atoms): 63 to 484 s each on 16 vCPUs (AMD EPYC, Intel Xeon)."]}